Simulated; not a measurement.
{"material": "amorphous Sr₀.₇Y₀.₃O₁.₁₅ on Ge", "family": "amorphous insulators on silicon, germanium and other cubic channels", "design": {"channel": "Ge", "host": "Sr", "guest": "Y", "share": 0.3, "nitrogen": 0}, "what": "one periodic stack of amorphous Sr₀.₇Y₀.₃O₁.₁₅ and Ge(001), with two interfaces", "formula": "Sr42Y18Ge88O85", "method": "A stack is periodic, with two abrupt interfaces on Ge(001), and has no native oxide, interlayer, hydrogen or fixed charge. The insulator has just enough extra anions to take the electrons of the faces' cut bonds. The insulator was melted and quenched between the faces by the learned potential PET-MAD, with every mass set to 25 u, under restraints that keep the channel whole, its back bonds free of anions, the anions apart and the film unpolarised. Then r²SCAN relaxed it for up to about eight steps at one k-point, with the channel's inner planes held, and lined up the two sides by the potentials at their atoms. The insulator's edges are medians over 6 cells of the glass alone, which PET-MAD quenched and r²SCAN relaxed. They are from PBE0 with 1/ε∞ of exact exchange, in one snapshot of PET-MAD's zero-point and 300 K vibrations. The channel's edges are HSE06's at r²SCAN's lattice, with the valence edge raised as spin–orbit coupling raises r²SCAN's. The code is our DFT code, but for the channel's lattice and spin–orbit shift and the glass's ε∞, which are VASP's.", "check_against_measurements": {"summary": "This method failed its check, against internal photoemission from one group on 12 channels and photoemission from seven groups on silicon. Between channels, a change in the insulator's conduction edge over the channel's valence edge was 0.68 eV off (root mean square), where 0.5 was allowed and predicting no change gives 0.70. A change of insulator was 0.69 eV off for electrons, against 0.64, and 0.87 for holes, against 0.92. Without silica, both were about twice as far off as predicting no change. Against internal photoemission, the conduction edges of insulators other than silica lay 0.5 eV too low on silicon, on average, and 0.5 eV too high on germanium. Barriers for holes were 0.7 eV too high on average, and Al₂O₃'s and HfO₂'s on silicon 0.9 to 2.3 eV too high. Nine of the alloy channels weren't compared, SiGe among them. The channel's gap, which the barrier for electrons subtracts, is unchecked, as are the density, the permittivity and the bonds.", "properties": {}}, "caveats": ["The potential feels no long-range field, and it sets where the ions near the interface end up, and so the interface's dipole. Melting eight pairs again in r²SCAN moved their mean barriers by up to 0.7 eV, and the standard errors leave that out.", "A stack has a gap if r²SCAN gives it over 0.3 eV at its one k-point. The others are averaged in, and the mean is unsound if they are the majority.", "By our own rule, a cell is partly crystallised if its cations' strongest Bragg peak is over half a perfect crystal's. Glassy ones have 0.15 to 0.4 of it, and some lie between.", "The hybrid's gaps of these glasses can miss those of real films by about 2 eV either way. Silica's is 9.9 eV against a measured 8.9 (Afanas'ev and Stesmans, 2000)."], "this_stack": {"electron_barrier_ev": 2.366, "hole_barrier_ev": 1.688, "r2scan_gap_at_one_k_point_ev": 0.959}, "mean_of_all_stacks": {"electron_barrier_ev": 2.061, "hole_barrier_ev": 1.992, "percent_with_a_gap": 100.0}, "partly_crystallised": false, "strongest_bragg_peak_of_the_cations": 0.27, "mean_atom_of_the_channel_faces": {"bonds_to_insulator_anions": 2.0, "bonds_to_insulator_cations": 0.0, "bonds_along_the_face": 0.0, "share_with_under_four_bonds": 0.0}, "largest_force_left_ev_angstrom": 0.406, "quench_ps": 13.8, "structure_from_learned_potential": {"lattice_angstrom": [[11.361, 0.0, 0.0], [0.0, 11.361, 0.0], [0.0, 0.0, 37.136]], "sites_fractional": [["Ge", 0.9923, 0.9977, 0.3821], ["Ge", 0.29, 0.272, 0.3843], ["Ge", 0.9911, 0.4714, 0.3921], ["Ge", 0.2778, 0.764, 0.3871], ["Ge", 0.504, 0.9852, 0.3784], ["Ge", 0.7632, 0.2711, 0.3832], ["Ge", 0.4838, 0.5065, 0.3776], ["Ge", 0.7797, 0.769, 0.3841], ["Ge", 0.1245, 0.3677, 0.3489], ["Ge", 0.3874, 0.1312, 0.3441], ["Ge", 0.1341, 0.8772, 0.3485], ["Ge", 0.3663, 0.633, 0.3408], ["Ge", 0.6288, 0.3842, 0.3446], ["Ge", 0.8761, 0.1313, 0.3442], ["Ge", 0.6399, 0.8703, 0.342], ["Ge", 0.8899, 0.6181, 0.3497], ["Ge", 0.0036, 0.2515, 0.3067], ["Ge", 0.254, 0.0034, 0.3079], ["Ge", 0.0056, 0.751, 0.3091], ["Ge", 0.243, 0.4963, 0.3072], ["Ge", 0.5082, 0.2561, 0.3058], ["Ge", 0.7541, 0.0052, 0.3054], ["Ge", 0.503, 0.7522, 0.3053], ["Ge", 0.7565, 0.5075, 0.3076], ["Ge", 0.125, 0.125, 0.2677], ["Ge", 0.375, 0.375, 0.2677], ["Ge", 0.125, 0.625, 0.2677], ["Ge", 0.375, 0.875, 0.2677], ["Ge", 0.625, 0.125, 0.2677], ["Ge", 0.875, 0.375, 0.2677], ["Ge", 0.625, 0.625, 0.2677], ["Ge", 0.875, 0.875, 0.2677], ["Ge", 0.0, 0.0, 0.2294], ["Ge", 0.25, 0.25, 0.2294], ["Ge", 0.0, 0.5, 0.2294], ["Ge", 0.25, 0.75, 0.2294], ["Ge", 0.5, 0.0, 0.2294], ["Ge", 0.75, 0.25, 0.2294], ["Ge", 0.5, 0.5, 0.2294], ["Ge", 0.75, 0.75, 0.2294], ["Ge", 0.125, 0.375, 0.1912], ["Ge", 0.375, 0.125, 0.1912], ["Ge", 0.125, 0.875, 0.1912], ["Ge", 0.375, 0.625, 0.1912], ["Ge", 0.625, 0.375, 0.1912], ["Ge", 0.875, 0.125, 0.1912], ["Ge", 0.625, 0.875, 0.1912], ["Ge", 0.875, 0.625, 0.1912], ["Ge", 0.0, 0.25, 0.153], ["Ge", 0.25, 0.0, 0.153], ["Ge", 0.0, 0.75, 0.153], ["Ge", 0.25, 0.5, 0.153], ["Ge", 0.5, 0.25, 0.153], ["Ge", 0.75, 0.0, 0.153], ["Ge", 0.5, 0.75, 0.153], ["Ge", 0.75, 0.5, 0.153], ["Ge", 0.125, 0.125, 0.1147], ["Ge", 0.375, 0.375, 0.1147], ["Ge", 0.125, 0.625, 0.1147], ["Ge", 0.375, 0.875, 0.1147], ["Ge", 0.625, 0.125, 0.1147], ["Ge", 0.875, 0.375, 0.1147], ["Ge", 0.625, 0.625, 0.1147], ["Ge", 0.875, 0.875, 0.1147], ["Ge", 0.0021, 0.0005, 0.0748], ["Ge", 0.254, 0.246, 0.0752], ["Ge", 0.0051, 0.4968, 0.0767], ["Ge", 0.2475, 0.7514, 0.0761], ["Ge", 0.502, 0.9969, 0.0774], ["Ge", 0.75, 0.2532, 0.0771], ["Ge", 0.503, 0.4966, 0.0741], ["Ge", 0.7511, 0.7478, 0.0765], ["Ge", 0.1293, 0.3717, 0.0375], ["Ge", 0.3831, 0.1186, 0.0376], ["Ge", 0.1328, 0.8805, 0.0351], ["Ge", 0.3682, 0.6215, 0.0387], ["Ge", 0.64, 0.3772, 0.0348], ["Ge", 0.8719, 0.1289, 0.0396], ["Ge", 0.6229, 0.8701, 0.0398], ["Ge", 0.8844, 0.6285, 0.0397], ["Ge", 0.99, 0.2559, 0.0007], ["Ge", 0.2908, 0.9695, 0.9962], ["Ge", 0.0122, 0.7453, 0.9992], ["Ge", 0.2265, 0.5213, 0.9987], ["Ge", 0.5318, 0.2235, 0.0009], ["Ge", 0.7339, 0.013, 0.0042], ["Ge", 0.49, 0.7483, 0.0027], ["Ge", 0.7999, 0.4837, 0.9984], ["O", 0.2362, 0.469, 0.8328], ["O", 0.5382, 0.8881, 0.8242], ["O", 0.8067, 0.9457, 0.9694], ["Sr", 0.008, 0.5694, 0.9296], ["Sr", 0.1421, 0.8466, 0.4813], ["O", 0.1699, 0.373, 0.5011], ["Y", 0.829, 0.3321, 0.6042], ["O", 0.4814, 0.9581, 0.576], ["O", 0.2463, 0.4808, 0.6564], ["Sr", 0.1745, 0.5332, 0.7193], ["O", 0.3029, 0.2144, 0.4288], ["O", 0.8576, 0.3833, 0.4041], ["O", 0.6664, 0.0155, 0.7226], ["O", 0.3999, 0.8605, 0.9796], ["O", 0.9786, 0.3504, 0.6492], ["O", 0.8627, 0.8351, 0.7441], ["O", 0.1993, 0.7523, 0.7085], ["Sr", 0.4899, 0.0035, 0.93], ["Sr", 0.0722, 0.8244, 0.7578], ["Y", 0.7105, 0.478, 0.8515], ["Sr", 0.7372, 0.6164, 0.5877], ["Sr", 0.9478, 0.0327, 0.5413], ["O", 0.8579, 0.8692, 0.8379], ["O", 0.0439, 0.2547, 0.8653], ["O", 0.7238, 0.3773, 0.6517], ["O", 0.8483, 0.2344, 0.7226], ["Sr", 0.3161, 0.0375, 0.5398], ["O", 0.675, 0.6451, 0.8204], ["Y", 0.5176, 0.777, 0.4353], ["Sr", 0.5087, 0.259, 0.8666], ["Sr", 0.0953, 0.8831, 0.6644], ["Sr", 0.6911, 0.1701, 0.678], ["O", 0.1059, 0.685, 0.8833], ["Y", 0.2241, 0.1136, 0.7473], ["O", 0.8328, 0.4109, 0.8084], ["Sr", 0.7377, 0.76, 0.9454], ["Sr", 0.4439, 0.7075, 0.54], ["Y", 0.7349, 0.2914, 0.7774], ["Y", 0.789, 0.7532, 0.5026], ["Y", 0.5446, 0.7296, 0.8604], ["Y", 0.2411, 0.6553, 0.8154], ["O", 0.4737, 0.2767, 0.9607], ["Y", 0.8324, 0.9656, 0.6222], ["Sr", 0.8487, 0.6051, 0.7649], ["Y", 0.5013, 0.1937, 0.4479], ["Sr", 0.1208, 0.2041, 0.4646], ["O", 0.0043, 0.9351, 0.5963], ["Sr", 0.7826, 0.0163, 0.4388], ["O", 0.6933, 0.7824, 0.5517], ["O", 0.2484, 0.4734, 0.9545], ["O", 0.8095, 0.1386, 0.5891], ["O", 0.4921, 0.2246, 0.6579], ["Sr", 0.5447, 0.3518, 0.5272], ["O", 0.1124, 0.6258, 0.9881], ["O", 0.25, 0.8415, 0.7973], ["Sr", 0.2964, 0.2786, 0.6682], ["Sr", 0.5543, 0.1488, 0.5982], ["O", 0.6931, 0.2093, 0.4209], ["O", 0.983, 0.7416, 0.514], ["O", 0.3832, 0.0059, 0.7531], ["Sr", 0.2612, 0.2551, 0.9528], ["Y", 0.0755, 0.5174, 0.6238], ["O", 0.715, 0.4458, 0.7395], ["O", 0.53, 0.3679, 0.4626], ["O", 0.3919, 0.287, 0.5748], ["O", 0.5962, 0.7266, 0.7418], ["O", 0.7886, 0.1056, 0.795], ["O", 0.5706, 0.3511, 0.8087], ["O", 0.5611, 0.6643, 0.9706], ["Sr", 0.6894, 0.8536, 0.7832], ["Sr", 0.7039, 0.8207, 0.6948], ["O", 0.0422, 0.1927, 0.9608], ["O", 0.854, 0.0797, 0.8927], ["O", 0.3975, 0.5103, 0.5193], ["O", 0.0077, 0.0647, 0.424], ["O", 0.2213, 0.0823, 0.6859], ["Sr", 0.237, 0.8439, 0.8971], ["O", 0.5562, 0.9925, 0.4239], ["O", 0.4964, 0.136, 0.5017], ["O", 0.7833, 0.5473, 0.9557], ["Sr", 0.3241, 0.4819, 0.4586], ["O", 0.2674, 0.0254, 0.9526], ["O", 0.9167, 0.4939, 0.585], ["O", 0.339, 0.5826, 0.7684], ["O", 0.5519, 0.7913, 0.4884], ["O", 0.718, 0.7527, 0.4278], ["Y", 0.9504, 0.7121, 0.8501], ["O", 0.2701, 0.157, 0.8084], ["Sr", 0.6971, 0.4879, 0.4469], ["O", 0.3761, 0.4026, 0.3946], ["O", 0.3218, 0.2986, 0.8942], ["Y", 0.2183, 0.168, 0.8653], ["Sr", 0.7034, 0.9919, 0.8596], ["Sr", 0.323, 0.6777, 0.6475], ["Sr", 0.9905, 0.5209, 0.519], ["Sr", 0.341, 0.3615, 0.7886], ["O", 0.2905, 0.7273, 0.4331], ["O", 0.662, 0.3873, 0.5791], ["O", 0.9657, 0.5389, 0.7167], ["O", 0.9021, 0.0129, 0.6747], ["O", 0.4097, 0.0593, 0.8714], ["O", 0.3553, 0.7123, 0.8611], ["O", 0.5013, 0.6471, 0.6052], ["O", 0.0476, 0.0422, 0.7519], ["Sr", 0.5578, 0.5514, 0.7696], ["Sr", 0.5866, 0.461, 0.9395], ["O", 0.0383, 0.6498, 0.8019], ["O", 0.884, 0.8845, 0.3954], ["O", 0.8052, 0.9577, 0.4973], ["Y", 0.3757, 0.9769, 0.8129], ["O", 0.1168, 0.7024, 0.6311], ["Y", 0.2702, 0.4119, 0.5485], ["Sr", 0.5284, 0.4275, 0.6258], ["Y", 0.8518, 0.0362, 0.7411], ["O", 0.2679, 0.8293, 0.531], ["O", 0.4016, 0.8671, 0.3891], ["O", 0.6204, 0.1031, 0.9826], ["O", 0.5421, 0.5434, 0.8831], ["Sr", 0.0258, 0.1791, 0.6855], ["Sr", 0.4591, 0.0251, 0.6904], ["Sr", 0.3199, 0.5137, 0.8902], ["O", 0.8832, 0.5474, 0.875], ["O", 0.1556, 0.5394, 0.5711], ["Sr", 0.104, 0.7642, 0.5696], ["O", 0.7493, 0.7864, 0.6304], ["O", 0.1279, 0.0504, 0.5065], ["O", 0.0613, 0.4974, 0.4319], ["O", 0.9007, 0.3716, 0.9808], ["Sr", 0.3858, 0.7874, 0.7379], ["O", 0.969, 0.771, 0.9542], ["Sr", 0.9877, 0.9965, 0.9327], ["Sr", 0.0277, 0.4281, 0.832], ["Y", 0.5638, 0.8375, 0.6166], ["O", 0.5227, 0.5865, 0.4167], ["Sr", 0.609, 0.963, 0.5231], ["O", 0.2384, 0.3036, 0.7329], ["Sr", 0.8787, 0.2715, 0.909], ["Y", 0.8443, 0.4118, 0.6964], ["O", 0.125, 0.0017, 0.8782], ["O", 0.7858, 0.5608, 0.499], ["Sr", 0.9661, 0.0632, 0.8353], ["O", 0.685, 0.3358, 0.8928], ["O", 0.6105, 0.851, 0.9024], ["O", 0.4645, 0.8285, 0.6682], ["O", 0.6411, 0.0066, 0.6388]]}, "structure_after_r2scan": {"lattice_angstrom": [[11.361, 0.0, 0.0], [0.0, 11.361, 0.0], [0.0, 0.0, 37.136]], "sites_fractional": [["Ge", 0.9893, 0.9918, 0.3817], ["Ge", 0.2813, 0.2773, 0.3834], ["Ge", 0.9888, 0.4703, 0.3882], ["Ge", 0.2755, 0.7603, 0.3839], ["Ge", 0.4934, 0.9862, 0.3778], ["Ge", 0.7618, 0.2716, 0.3827], ["Ge", 0.4821, 0.5028, 0.377], ["Ge", 0.7692, 0.7712, 0.3836], ["Ge", 0.1209, 0.3681, 0.3463], ["Ge", 0.381, 0.1338, 0.3442], ["Ge", 0.1301, 0.8748, 0.3475], ["Ge", 0.368, 0.6293, 0.3395], ["Ge", 0.6265, 0.3815, 0.3442], ["Ge", 0.8752, 0.1291, 0.3445], ["Ge", 0.6318, 0.8724, 0.3418], ["Ge", 0.8823, 0.6199, 0.3498], ["Ge", 0.001, 0.2486, 0.3055], ["Ge", 0.2519, 0.0021, 0.3074], ["Ge", 0.0016, 0.7492, 0.3084], ["Ge", 0.2431, 0.4954, 0.3057], ["Ge", 0.5055, 0.2538, 0.3054], ["Ge", 0.7521, 0.0036, 0.3053], ["Ge", 0.5012, 0.7511, 0.3044], ["Ge", 0.7545, 0.5058, 0.3071], ["Ge", 0.125, 0.125, 0.2677], ["Ge", 0.375, 0.375, 0.2677], ["Ge", 0.125, 0.625, 0.2677], ["Ge", 0.375, 0.875, 0.2677], ["Ge", 0.625, 0.125, 0.2677], ["Ge", 0.875, 0.375, 0.2677], ["Ge", 0.625, 0.625, 0.2677], ["Ge", 0.875, 0.875, 0.2677], ["Ge", 0.0, 0.0, 0.2294], ["Ge", 0.25, 0.25, 0.2294], ["Ge", 0.0, 0.5, 0.2294], ["Ge", 0.25, 0.75, 0.2294], ["Ge", 0.5, 0.0, 0.2294], ["Ge", 0.75, 0.25, 0.2294], ["Ge", 0.5, 0.5, 0.2294], ["Ge", 0.75, 0.75, 0.2294], ["Ge", 0.125, 0.375, 0.1912], ["Ge", 0.375, 0.125, 0.1912], ["Ge", 0.125, 0.875, 0.1912], ["Ge", 0.375, 0.625, 0.1912], ["Ge", 0.625, 0.375, 0.1912], ["Ge", 0.875, 0.125, 0.1912], ["Ge", 0.625, 0.875, 0.1912], ["Ge", 0.875, 0.625, 0.1912], ["Ge", 0.0, 0.25, 0.153], ["Ge", 0.25, 0.0, 0.153], ["Ge", 0.0, 0.75, 0.153], ["Ge", 0.25, 0.5, 0.153], ["Ge", 0.5, 0.25, 0.153], ["Ge", 0.75, 0.0, 0.153], ["Ge", 0.5, 0.75, 0.153], ["Ge", 0.75, 0.5, 0.153], ["Ge", 0.125, 0.125, 0.1147], ["Ge", 0.375, 0.375, 0.1147], ["Ge", 0.125, 0.625, 0.1147], ["Ge", 0.375, 0.875, 0.1147], ["Ge", 0.625, 0.125, 0.1147], ["Ge", 0.875, 0.375, 0.1147], ["Ge", 0.625, 0.625, 0.1147], ["Ge", 0.875, 0.875, 0.1147], ["Ge", 0.0002, 0.0014, 0.0747], ["Ge", 0.2507, 0.2487, 0.0756], ["Ge", 0.0035, 0.4978, 0.0766], ["Ge", 0.2464, 0.7515, 0.0762], ["Ge", 0.5012, 0.9976, 0.0778], ["Ge", 0.7496, 0.2534, 0.0767], ["Ge", 0.5002, 0.4984, 0.0744], ["Ge", 0.7494, 0.7494, 0.0768], ["Ge", 0.1252, 0.3727, 0.0365], ["Ge", 0.3798, 0.121, 0.039], ["Ge", 0.1298, 0.8797, 0.0349], ["Ge", 0.3653, 0.6224, 0.038], ["Ge", 0.635, 0.3785, 0.0351], ["Ge", 0.8682, 0.1265, 0.0382], ["Ge", 0.6213, 0.8711, 0.0395], ["Ge", 0.8808, 0.6284, 0.0398], ["Ge", 0.9823, 0.2592, 0.9995], ["Ge", 0.2871, 0.976, 0.9974], ["Ge", 0.0092, 0.7421, 0.9994], ["Ge", 0.222, 0.5236, 0.9973], ["Ge", 0.523, 0.2274, 0.0015], ["Ge", 0.725, 0.015, 0.0021], ["Ge", 0.4852, 0.7527, 0.0024], ["Ge", 0.7915, 0.4874, 0.9984], ["O", 0.2216, 0.4767, 0.8315], ["O", 0.5192, 0.8895, 0.8189], ["O", 0.7863, 0.9521, 0.9647], ["Sr", 0.9947, 0.5844, 0.9249], ["Sr", 0.0989, 0.8712, 0.4789], ["O", 0.1286, 0.3842, 0.5013], ["Y", 0.7896, 0.3381, 0.6], ["O", 0.4482, 0.9629, 0.5741], ["O", 0.2043, 0.4949, 0.6563], ["Sr", 0.1434, 0.546, 0.7191], ["O", 0.2803, 0.2234, 0.428], ["O", 0.8598, 0.382, 0.4025], ["O", 0.6482, 0.0213, 0.7266], ["O", 0.3968, 0.8695, 0.982], ["O", 0.9436, 0.3486, 0.6422], ["O", 0.8588, 0.8443, 0.7389], ["O", 0.1693, 0.7598, 0.7121], ["Sr", 0.4733, 0.0019, 0.927], ["Sr", 0.0618, 0.8465, 0.7633], ["Y", 0.6971, 0.482, 0.8485], ["Sr", 0.7, 0.6268, 0.5826], ["Sr", 0.9088, 0.05, 0.5393], ["O", 0.849, 0.8767, 0.8318], ["O", 0.031, 0.2675, 0.8617], ["O", 0.6875, 0.3658, 0.6485], ["O", 0.8325, 0.2329, 0.7166], ["Sr", 0.2827, 0.0448, 0.5375], ["O", 0.6721, 0.6551, 0.8184], ["Y", 0.505, 0.773, 0.4345], ["Sr", 0.4994, 0.2568, 0.862], ["Sr", 0.0341, 0.8567, 0.671], ["Sr", 0.647, 0.169, 0.6798], ["O", 0.0725, 0.7031, 0.8773], ["Y", 0.1905, 0.1348, 0.747], ["O", 0.8187, 0.4212, 0.8039], ["Sr", 0.724, 0.7635, 0.9419], ["Sr", 0.3985, 0.7164, 0.5362], ["Y", 0.7194, 0.2998, 0.7746], ["Y", 0.7649, 0.7655, 0.4999], ["Y", 0.5319, 0.7348, 0.8566], ["Y", 0.2264, 0.6585, 0.8129], ["O", 0.4643, 0.2854, 0.9623], ["Y", 0.7888, 0.9646, 0.617], ["Sr", 0.8349, 0.6177, 0.7542], ["Y", 0.4789, 0.1968, 0.4473], ["Sr", 0.0924, 0.2168, 0.4629], ["O", 0.9616, 0.9494, 0.5928], ["Sr", 0.766, 0.0163, 0.4347], ["O", 0.687, 0.8084, 0.5508], ["O", 0.2519, 0.4769, 0.9537], ["O", 0.7634, 0.1435, 0.5856], ["O", 0.45, 0.2276, 0.6568], ["Sr", 0.5072, 0.3642, 0.5255], ["O", 0.106, 0.6239, 0.9857], ["O", 0.2194, 0.86, 0.8112], ["Sr", 0.2602, 0.2989, 0.6698], ["Sr", 0.5193, 0.1534, 0.5976], ["O", 0.6906, 0.218, 0.4211], ["O", 0.9555, 0.7525, 0.511], ["O", 0.3349, 0.0019, 0.7486], ["Sr", 0.2536, 0.2586, 0.9507], ["Y", 0.0322, 0.5261, 0.624], ["O", 0.6973, 0.4465, 0.735], ["O", 0.5186, 0.3671, 0.4614], ["O", 0.3644, 0.3089, 0.5749], ["O", 0.5895, 0.7308, 0.7377], ["O", 0.7716, 0.1179, 0.7937], ["O", 0.5614, 0.3629, 0.8067], ["O", 0.5492, 0.6743, 0.968], ["Sr", 0.6776, 0.8605, 0.7796], ["Sr", 0.6854, 0.8435, 0.6919], ["O", 0.0318, 0.2004, 0.9589], ["O", 0.8404, 0.0843, 0.8898], ["O", 0.3556, 0.519, 0.5155], ["O", 0.009, 0.0477, 0.4248], ["O", 0.1822, 0.1054, 0.6865], ["Sr", 0.2163, 0.8578, 0.8797], ["O", 0.5424, 0.0047, 0.4227], ["O", 0.4588, 0.1412, 0.5005], ["O", 0.7706, 0.5506, 0.956], ["Sr", 0.2742, 0.493, 0.4557], ["O", 0.2634, 0.0362, 0.955], ["O", 0.8791, 0.5056, 0.584], ["O", 0.33, 0.5969, 0.7669], ["O", 0.5294, 0.7942, 0.4875], ["O", 0.7065, 0.7702, 0.4274], ["Y", 0.9206, 0.7089, 0.8425], ["O", 0.2645, 0.1728, 0.8053], ["Sr", 0.6877, 0.4765, 0.4471], ["O", 0.3675, 0.407, 0.3941], ["O", 0.3188, 0.3031, 0.8923], ["Y", 0.2056, 0.1838, 0.862], ["Sr", 0.6942, 0.996, 0.8558], ["Sr", 0.2821, 0.6824, 0.641], ["Sr", 0.9597, 0.5329, 0.5213], ["Sr", 0.3307, 0.3753, 0.7865], ["O", 0.286, 0.7125, 0.4287], ["O", 0.6288, 0.4044, 0.5757], ["O", 0.9375, 0.5477, 0.7028], ["O", 0.8572, 0.0032, 0.6711], ["O", 0.3912, 0.06, 0.8678], ["O", 0.3451, 0.7021, 0.8581], ["O", 0.4618, 0.6569, 0.6], ["O", 0.0235, 0.0576, 0.7611], ["Sr", 0.5489, 0.5598, 0.7674], ["Sr", 0.5792, 0.4614, 0.9369], ["O", 0.0231, 0.6493, 0.7954], ["O", 0.8791, 0.8809, 0.3932], ["O", 0.7766, 0.9692, 0.4933], ["Y", 0.3607, 0.989, 0.8084], ["O", 0.0751, 0.7125, 0.6299], ["Y", 0.2344, 0.4237, 0.5478], ["Sr", 0.4926, 0.4314, 0.622], ["Y", 0.8361, 0.0489, 0.7401], ["O", 0.2292, 0.8422, 0.5279], ["O", 0.3907, 0.8708, 0.3897], ["O", 0.6091, 0.107, 0.9831], ["O", 0.5389, 0.5529, 0.8813], ["Sr", 0.9864, 0.1656, 0.6694], ["Sr", 0.3955, 0.0311, 0.6842], ["Sr", 0.3173, 0.5169, 0.8884], ["O", 0.8668, 0.5473, 0.8731], ["O", 0.1243, 0.5513, 0.5721], ["Sr", 0.0654, 0.7803, 0.5683], ["O", 0.7081, 0.7875, 0.6287], ["O", 0.0924, 0.0677, 0.5061], ["O", 0.0669, 0.4933, 0.4269], ["O", 0.8886, 0.3735, 0.9814], ["Sr", 0.3739, 0.7872, 0.7313], ["O", 0.9564, 0.7746, 0.9563], ["Sr", 0.9758, 0.0018, 0.9302], ["Sr", 0.0125, 0.4347, 0.8269], ["Y", 0.524, 0.8413, 0.6158], ["O", 0.5325, 0.5873, 0.4135], ["Sr", 0.582, 0.9714, 0.522], ["O", 0.218, 0.3248, 0.7343], ["Sr", 0.8678, 0.2769, 0.9053], ["Y", 0.8177, 0.4077, 0.6902], ["O", 0.1091, 0.0303, 0.8792], ["O", 0.7597, 0.5718, 0.4981], ["Sr", 0.9553, 0.0736, 0.8318], ["O", 0.6711, 0.3379, 0.8896], ["O", 0.5976, 0.8558, 0.8982], ["O", 0.418, 0.8305, 0.6655], ["O", 0.5999, 0.0094, 0.6393]]}, "definitions": "The barrier for holes is the channel's valence edge less the insulator's, and that for electrons is the insulator's conduction edge less the channel's. By our own rule, the glass's valence edge passes over one filled level for every 20 anions, which in oxides usually puts it 0.2 to 0.7 eV under the highest, and with nitrogen can put it further. Its conduction edge passes over up to as many empty levels that are spread over fewer than ten atoms.", "run_times": ["r²SCAN and HSE06 on the channel's crystal in our DFT code (8 atoms): 44 s on 16 vCPUs (Intel Xeon).", "melt, quench and vibrations of the glass with PET-MAD, 6 runs (101 atoms): 1,297 to 1,345 s each on 4 vCPUs (AMD EPYC).", "r²SCAN relaxation of the glass in our DFT code, 6 runs (101 atoms): 209 to 614 s each on 16 vCPUs (AMD EPYC, Intel Xeon).", "levels of the glass in our DFT code, once with HSE06 and twice with dielectric-dependent PBE0, 6 runs (101 atoms): 263 to 509 s each on 16 vCPUs (AMD EPYC, Intel Xeon).", "melt and quench of the insulator on the channel with PET-MAD, 10 runs (233 atoms): 493 to 1,026 s each on 16 vCPUs (AMD EPYC, Intel Xeon).", "r²SCAN relaxation of the stack in our DFT code, 10 runs (233 atoms): 293 to 1,273 s each on 16 vCPUs (AMD EPYC, Intel Xeon)."]}